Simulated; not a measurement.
{"formula": "Nb2Ni2GeSi", "space_group": "Pmc2_1", "property": "optical response and colour of a metal", "method": {"name": "r²SCAN", "program": "dft", "known_error": "In our tests on 21 metals, its reflectance near 633 nm missed the measured one by 4 percentage points in the median, but by 19 to 28 in copper, TiN and AuAl₂, and in an earlier test by 38 in VN."}, "notes": ["The spectrum is that of independent particles, without local fields or spin–orbit coupling. The free electrons' damping isn't calculated, but taken as 0.1 eV. The transitions between bands are smeared by 0.1 eV, and their lifetimes, which would smooth peaks and dips, are left out.", "A reflectance is a flat surface's at normal incidence, and the colour is that of its mirror reflection in daylight. They and ε are means over polarisations. The film is free-standing and has that mean ε, and the sunlight is AM1.5G. The sphere is far smaller than the wavelength, and a value for a range is a mean over photon energy.", "The lowest plasmon is taken as the first energy at which ε₁ rises through zero with an ε₂ under 2, or under 5 if that zero is sharp. The strongest peak of energy loss can lie far higher. Over 8 eV ε₁ often grazes zero, so the plasmon can be many eV wide, and another zero could have counted. Its energy hasn't been tested against measurement."], "structure": {"cell": {"a": 3.707, "b": 7.119, "c": 6.26}, "sites": [["Nb", "2a", 0, 0.0724, 0], ["Nb", "2b", 0.5, 0.4239, 0.037], ["Ni", "2a", 0, 0.3108, 0.36], ["Ni", "2b", 0.5, 0.1743, 0.6688], ["Ge", "2a", 0, 0.3676, 0.7359], ["Si", "2b", 0.5, 0.1336, 0.2981]], "relaxed_in": "r²SCAN", "starting_structure": "a guess, made by putting other elements into another crystal's structure, and relaxing or resizing it with learned potentials"}, "values": {"unscreened_plasma_energy_of_free_electrons_eV": 2.53, "least_unscreened_plasma_energy_over_polarisations_eV": 2.05, "polarisation_of_plasmon_and_onset": "along c", "lowest_plasmon_eV": 20.55, "interband_onset_eV": null, "reflectance_percent": {"450 nm": 50, "550 nm": 52, "633 nm": 51, "650 nm": 51}, "permittivity_at_633_nm": {"ε1": 6.4, "ε2": 23}, "interband_ε2": {"0.5 eV": 63, "0.75 eV": 32, "1 eV": 25, "1.25 eV": 26, "1.5 eV": 26, "2 eV": 22, "3 eV": 15, "5 eV": 13}, "colour_CIELAB": {"L*": 77, "a*": -1, "b*": 2, "C*": 2}, "sunlight_absorbed_by_an_opaque_piece_percent": 47, "daylight_through_a_10_nm_film_percent": 21, "width_of_hyperbolic_range_eV": 0.0, "absorption_of_a_small_sphere_in_water_um2_per_um3": {"400 to 700 nm": 12, "700 to 1350 nm": 4.4}, "mean_interband_ε2_from_800_to_2500_nm": 30}, "ground_state": {"method": "r²SCAN", "program": "dft", "energy_above_hull_meV_per_atom": 0, "magnetic_order": "none"}, "notes_on_the_results": {"notes": ["The free electrons' plasma energy is 2.53 eV (2.0 along a, 2.5 along b and 3.0 along c). The plasmon is given for light polarised along c, where the crystal conducts best. That polarisation's ε₁ first rises through zero at 0.70 eV, but with an ε₂ of 33 that is too damped to count as a plasmon. The lowest zero that is sharp, or has little loss, is the plasmon at 20.55 eV.", "For light polarised along c, the ε₂ of the transitions between bands is already over 1 at 0.3 eV, the lowest energy that is looked at, so no onset is given. A clear window, in which it stays under 1 just above the plasmon, is looked for only where the plasmon lies under 5 eV.", "At 633 nm, by axis, ε is 7.0 + 21i along a, 5.1 + 31i along b and 7.1 + 17i along c. Depending on the polarisation, it reflects 50% along a, 58% along b and 46% along c, a contrast of 12 points.", "The absorption of a small sphere of it in water has no strong, clear peak between 0.5 and 5 eV, but rises to 38 μm² per μm³ by 5 eV. The sphere's plasmon needs ε₁ near −3.5 and a small ε₂.", "From 2.29 eV to 3.30 eV, ε₁ is negative for one polarisation and positive for another, and that is the widest of several such stretches. But to count as hyperbolic it has to be larger in size than ε₂ in both, and no such range is 0.05 eV wide. Within that stretch it comes nearest at 2.92 eV, where ε is 3.2 + 16i along a, −2.3 + 16i along b and 3.7 + 16i along c."]}, "run_times": {"this_property": ["r²SCAN single point with independent-particle optics (12 atoms, 360 k-points, 180-point k-mesh for the optics, 174 bands, k·p interpolation between the k-points): 2.8 min on 4 vCPUs (AMD EPYC)."]}}